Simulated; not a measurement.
{"formula": "TmPt3", "space_group": "Pm-3m", "property": "relaxed structure and ground state", "method": {"name": "B3LYP", "program": "our DFT code", "in_general": "The crystal is relaxed with density functional theory in our DFT code, a plane-wave PAW code, using B3LYP, a hybrid functional that was fitted to molecules, with a fifth of exact exchange, with spin. DFT starts from a learned potential's guess (PET-MAD or PET-OMat) where that lies near the starting structure, and from the starting structure too where the guess goes far. A few collinear magnetic orders are tried wherever a moment survives, and the relaxation keeps the starting symmetry unless such an order lowers it. All this is at 0 K, for perfectly ordered crystals, without zero-point energy, spin–orbit coupling, a Hubbard U or long-range dispersion forces. Here r²SCAN relaxes each crystal first and searches its magnetic orders. B3LYP then relaxes it again on a coarser k-mesh, and its energy is corrected to the usual mesh by the change that r²SCAN shows between the two. In HSE06, where we tested it, that leaves an error of about 2 meV per atom in an insulator, and up to 20 in a metal. Where both functionals give a crystal no moments and a gap of over 0.15 eV, and r²SCAN shows that the coarser mesh displaces its structure, that is corrected in the same way.", "caveats": ["Holding 4f in the core can leave false steps in formation energy against La and Lu, which keep it in the valence. We haven't measured them in B3LYP. A frozen 4f shell overstates the lanthanides' contraction. In our r²SCAN tests against measured cells, insulators' volumes were typically 2% too large with Pr or Nd and 1 to 2% too small with Dy to Tm, against 0.5% too large with Y, La or Lu.", "Our PAW files hold the 4f electrons of Tm in the core, as those of a trivalent ion, so its 4f moments and levels are left out unless a method treats that shell by name."]}, "notes": ["Tm is calculated as trivalent, with its 4f electrons held in the core, so their moment and levels are left out. Its PAW file is pslibrary's, regenerated by Quantum ESPRESSO 7.5's atomic code with an added f projector that was set by agreement with VASP.", "Holding 4f in the core can leave false steps in formation energy against La and Lu, which keep it in the valence. We haven't measured them in B3LYP. A frozen 4f shell overstates the lanthanides' contraction. In our r²SCAN tests against measured cells, insulators' volumes were typically 2% too large with Pr or Nd and 1 to 2% too small with Dy to Tm, against 0.5% too large with Y, La or Lu.", "B3LYP began from r²SCAN's result, and ran on a coarser k-mesh. Its energy is corrected to the usual mesh by the change that r²SCAN shows between the two, which in a metal leaves it uncertain by 5 to 20 meV per atom."], "values": {"volume_Å3_per_atom": 17.56, "density_g_per_cm3": 17.83, "formation_energy_eV_per_atom": -1.254, "band_gap_eV": 0.0, "magnetic_order_without_4f_moments": "none"}, "structure": {"cell": {"a": 4.126}, "sites": [["Tm", "1a", 0, 0, 0], ["Pt", "3c", 0, 0.5, 0.5]], "relaxed_in": "B3LYP", "starting_structure": "a measured one from the Crystallography Open Database", "before_relaxation": {"space_group": "Pm-3m", "cell": {"a": 4.04}, "sites": [["Tm", "1a", 0, 0, 0], ["Pt", "3c", 0, 0.5, 0.5]]}}, "measured": ["Measured at an unlisted temperature: a = 4.040 Å (Erdmann and Keller, Journal of Solid State Chemistry 7, 40, 1973; COD 1523571). The relaxed volume is 6.5% larger."], "notes_on_the_results": {"notes": ["Relaxed TmPt₃: space group Pm-3m, 4 atoms in the primitive cell, 17.56 Å³ per atom, 17.83 g/cm³", "Neighbours: Tm has 12 Pt at 2.92 Å [cuboctahedron]. Pt has 4 Tm at 2.92 Å and 8 Pt at 2.92 Å [cuboctahedron].", "Formation energy: −1.254 eV per atom, from hcp Tm (space group P6_3/mmc, with weak ferrimagnetic 5d moments in B3LYP) and fcc Pt (space group Fm-3m, ferromagnetic in the lowest state that our search found in B3LYP, unlike the real metal).", "Magnetism: no moments. Tm's 4f moment is left out, since its 4f electrons are held in the core. No lower state with moments came from a search in r²SCAN, or from a start with high spins in B3LYP.", "r²SCAN had relaxed the crystal to 16.68 Å³ per atom.", "Band gap (B3LYP): none, so it is a metal."]}, "run_times": {"this_calculation": ["Our DFT code, r²SCAN single point, 6 runs (4 atoms): from 3 s (500 k-points) to 6 s (3,456 k-points) on 4 vCPUs (AMD EPYC), summing to 27 s.", "Our DFT code, r²SCAN relaxation, 2 runs (4 atoms, 5 steps): 14 s (9×9×9 k-mesh) and 16 s (3,456 k-points) on 4 vCPUs (AMD EPYC).", "Our DFT code, B3LYP single point, 3 runs (4 atoms, 500 k-points): from 59 s to 4.4 min (spin-polarised) on 16 vCPUs, summing to 7.9 min.", "Our DFT code, B3LYP relaxation (4 atoms, 500 k-points, 5 steps): 4.3 min on 16 vCPUs (AMD EPYC).", "Together these used 3.3 vCPU-hours."]}}